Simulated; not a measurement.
{"formula": "YMnGa6", "space_group": "P4/mmm", "property": "relaxed structure and formation energy", "method": {"name": "r²SCAN", "program": "dft", "known_error": "On magnetic metals in our tests, it missed measured formation enthalpies by 0.08 eV per atom and volumes by 2% on average. Its competing phases and elements may have used any of our builds. Put on one zero, their energies agreed within 0.13 meV per atom in nine of ten, but about one magnetic run in fifty ended in another state."}, "notes": ["The hull is built from a list of measured and predicted phases of these elements, in the same method. Most of those were relaxed by a learned potential and then loosely by DFT, which in a few left the potential's cell as it was.", "In our tests the cohesive energies of 22 transition metals missed by 0.4 eV per atom on average, and a compound carries its elements' errors in proportion.", "The states at the Fermi level are averaged over about 0.1 eV.", "A label such as Ga1 counts that element's sites, in the structure's order.", "The formation energy is relative to hcp Y (ferromagnetic in r²SCAN, unlike the real metal; the moments lower that metal by about 40 meV per Y atom), antiferromagnetic δ-Mn (lower in r²SCAN than its usual form) and α-Ga.", "Our list of phases has no other structure of this formula, so none was compared.", "r²SCAN can give a metal moments that are too large, or that the real one lacks, and can choose the wrong order."], "structure": {"cell": {"a": 4.028, "c": 8.9}, "sites": [["Y", "1a", 0, 0, 0], ["Mn", "1b", 0, 0, 0.5], ["Ga", "2h", 0.5, 0.5, 0.136], ["Ga", "4i", 0, 0.5, 0.3183]], "relaxed_in": "r²SCAN", "before_relaxation": {"source": "a guess, made by putting other elements into a known structure and scaling its cell", "space_group": "P4/mmm", "cell": {"a": 4.268, "c": 8.12}, "sites": [["Y", "1a", 0, 0, 0], ["Mn", "1b", 0, 0, 0.5], ["Ga", "2h", 0.5, 0.5, 0.1506], ["Ga", "4i", 0, 0.5, 0.3396]]}}, "values": {"formation_energy_eV_per_atom": -0.321, "energy_above_hull_meV_per_atom": 57, "cohesive_energy_eV_per_atom": 3.37, "band_gap_eV": 0.0, "states_at_fermi_level_per_eV_per_atom": 0.21, "unenhanced_sommerfeld_coefficient_mJ_per_K2_per_mol_of_atoms": 0.5, "density_g_per_cm3": 6.46, "volume_Å3_per_atom": 18.05, "magnetic_order": "antiferromagnetic", "kind_of_order_is_decided_in_this_method": true, "net_moment_μB_per_formula_unit": 0.0, "dimensions_of_bonding": 3, "is_polar": false, "nearest_neighbours_Å": {"Ga–Ga": 2.42, "Mn–Ga": 2.58, "Y–Ga": 3.09}, "neighbours": {"Y": "16 Ga (8 at 3.09 and 8 at 3.48 Å)", "Mn": "8 Ga at 2.58 Å [cube]", "Ga1": "5 Ga (1 at 2.42 and 4 at 2.59 Å) and 4 Y at 3.09 Å", "Ga2": "2 Mn at 2.58 Å, 7 Ga (2 at 2.59, 4 at 2.85 and 1 at 3.23 Å) and 2 Y at 3.48 Å"}, "lowest_mixture_of_other_formulas": [{"formula": "MnGa4", "space_group": "Im-3m", "share_of_atoms": 0.521, "formation_energy_eV_per_atom": -0.14, "structure_is_from": "the Materials Project"}, {"formula": "Y2Ga5", "space_group": "C2/m", "share_of_atoms": 0.292, "formation_energy_eV_per_atom": -0.669, "structure_is_by_analogy": true}, {"formula": "Y2MnGa6", "space_group": "Fm-3m", "share_of_atoms": 0.188, "formation_energy_eV_per_atom": -0.586, "structure_is_by_analogy": true}], "energy_above_that_mixture_meV_per_atom": 57}, "notes_on_the_results": {"notes": ["DFT reaches this structure both by itself and after a learned potential has taken the relaxation's first steps. No distortion of lower symmetry was looked for, except any that an order of spins or orbitals brings, so the crystal may be unstable against one."]}, "run_times": {"relaxation_and_ground_state": ["The learned potential PET-OMat, first guess at the structure, which DFT may not use (8 atoms): 10 s on 4 vCPUs (AMD EPYC).", "r²SCAN single point, 14 runs (spin-polarised): from 7 s (8 atoms, 64 k-points) to 28 s (16 atoms, 147 k-points, light settings) on 4 vCPUs (Intel Xeon), summing to 4.3 min.", "r²SCAN single point, 10 runs (spin-polarised): from 16 s (16 atoms, 196 k-points, light settings) to 61 s (32 atoms, 144 k-points) on 16 vCPUs (Intel Xeon), summing to 5.0 min.", "r²SCAN relaxation, 4 runs (spin-polarised): from 19 s (8 atoms, 294 k-points, 6 steps) to 83 s (32 atoms, 98 k-points, 4 steps) on 16 vCPUs (Intel Xeon), summing to 3.0 min.", "r²SCAN relaxation, 2 runs (8 atoms, 100 k-points, spin-polarised): 10 s (2 steps) and 22 s (7 steps) on 4 vCPUs (Intel Xeon).", "r²SCAN single point with band energies (32 atoms, 144 k-points, bands at 77 k-points, spin-polarised): 3.1 min on 16 vCPUs (Intel Xeon).", "Together these used 3.3 vCPU-hours."]}}